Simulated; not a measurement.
{"formula": "Sc4GaS2", "space_group": "Cmcm", "property": "Bader charges", "method": {"name": "r²SCAN, with Bader's analysis of the density", "program": "our DFT code", "known_error": "In our tests on over 100 crystals, our DFT code's and VASP's mean charges of an element differed by 0.01 e in the median, and by about 0.3 e at most, in perchlorates, where our DFT code's match a calculation with all the electrons."}, "notes": ["Sites are numbered by element in the order of the structure's list, and are given only where an element's atoms differ by 0.05 e or more.", "A Bader charge is not an oxidation state: in a salt it's usually smaller, and in an alloy it also counts how the atoms share the space.", "Our own script averages the atoms' charges, and gives any maximum of the density on a bond between two like atoms of a non-metal or metalloid to those atoms.", "Electrons between the atoms, as in an electride, count as an atom's unless the density has a maximum there."], "values": {"mean_charges_e": {"Sc": 1.39, "Ga": -2.1, "S": -1.73}, "charges_of_unlike_sites_e": {"Sc1": 1.56, "Sc2": 1.38, "Sc3": 1.31}, "mean_basin_volumes_Å3": {"Sc": 13.2, "Ga": 34.4, "S": 24.9}}, "structure": {"cell": {"a": 3.635, "b": 12.151, "c": 12.416}, "sites": [["Sc", "4a", 0, 0, 0], ["Sc", "4c", 0, 0.4347, 0.25], ["Sc", "8f", 0, 0.2701, 0.6216], ["Ga", "4c", 0, 0.1063, 0.25], ["S", "8f", 0, 0.3642, 0.0589]], "relaxed_in": "r²SCAN", "starting_structure": "a calculated one from the Alexandria database"}, "ground_state": {"method": "r²SCAN", "program": "our DFT code", "energy_above_hull_meV_per_atom": 3, "magnetic_order": "none"}, "run_times": {"this_property": ["Our DFT code, r²SCAN single point with Bader charges (14 atoms, 324 k-points): 18 s on 16 vCPUs (AMD EPYC)."]}}